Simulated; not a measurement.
{"formula": "LaMnSi2", "space_group": "Cmcm", "property": "a calculation that gave no result", "of": {"calculation": "a search for hops in a learned potential", "settings": {"ion": "Si", "by": "vacancy"}}, "method": {"name": "a search for hops in a learned potential, for the crystal as relaxed in r²SCAN", "program": "UPET 0.3.1, and the DFT code"}, "notes": ["The remaining notes are on the crystal's structure and ground state.", "r²SCAN can give a metal moments that are too large, or that the real one lacks, and can choose the wrong order."], "structure": {"cell": {"a": 4.268, "b": 17.694, "c": 4.159}, "sites": [["La", "4c", 0, 0.0995, 0.25], ["Mn", "4c", 0, 0.7508, 0.25], ["Si", "4c", 0, 0.3272, 0.25], ["Si", "4c", 0, 0.4668, 0.25]], "relaxed_in": "r²SCAN", "starting_structure": "a measured one from the Crystallography Open Database"}, "ground_state": {"method": "r²SCAN", "program": "dft", "energy_above_hull_meV_per_atom": 0, "magnetic_order": "antiferromagnetic"}, "notes_on_the_results": {"notes": ["No barrier is given for Si by vacancies in all three directions, since the lowest path that was found between Si's own sites needs a hop of 4.04 Å, while Mn's lie 2.50 Å from them, so that a cycle of jumps through those, which isn't tried, may be lower. So DFT had no sound path to calculate. The search ran in the learned potential PET-OMat, in a supercell of 128 atoms that repeats every 11.9 Å, with the crystal's lattice held. The vacancy and its saddles were then relaxed again in a cell of 256 atoms (16.6 Å), whose energies are given. The vacancy is lowest at Si2. It is 2.19 eV higher at Si1. Energies are counted from the vacancy's lowest form. The vacancy's lowest hops are one from Si2 to Si2, of 2.39 Å in the bc plane, with its saddle at 1.09 eV; one from Si2 to Si1, of 2.47 Å along b, at 2.61 eV; one from Si2 to Si2, of 4.27 Å along a, at 3.01 eV; one from Si2 to Si2, of 4.89 Å, at 3.44 eV; one from Si1 to Si1, of 4.04 Å, at 4.55 eV. Of 9 candidate hops, 5 were followed to a saddle. The search dropped 4 of the 9 beforehand, for lying over about 5 eV halfway or for sliding to another resting place. As the potential relaxes them, without DFT, the hops that it followed to a saddle cross the crystal in all three directions at 4.55 eV, which fails a check and may be far off. That figure doesn't count as a value. Every barrier, place, length and energy here, but the perfect crystal's, comes from structures that the learned potential relaxed and DFT didn't. In the supercell the potential has 1.09 eV for the saddle that limits its own easiest path, and on the same structures, with no atom moved, a second potential, MACE-MPA-0, has 0.89 eV."]}, "run_times": {"this_calculation": ["The learned potential PET-OMat, relaxations and nudged elastic bands for a vacancy's hops, then single points of the smaller cell in MACE-MPA-0 (127 atoms, at least 5 paths, minima and saddles relaxed again with 255 atoms): 4.3 min on 16 vCPUs (Intel Xeon)."]}}